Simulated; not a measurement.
{"formula": "K2PuCl4F2", "space_group": "C2/m", "property": "effective masses", "method": {"name": "r²SCAN+rVV10 without spin–orbit coupling or phonons, as the bare bands' conductivity masses, averaged over each edge's carriers at 300 K", "program": "The DFT code and BoltzTraP2 26.3.1"}, "notes": ["A carrier's mass is the harmonic mean over directions.", "The distance to the next band is the least at one k-point, among the states within 0.1 eV of the edge.", "A density-of-states mass is that of one band with both spins which would hold as many carriers.", "The moments are held in their order, which a real crystal may have lost at 300 K. Another order, even of nearly the same energy, can halve or double a heavy mass.", "Values are capped at 50 mₑ. A heavier mass is only rough, and the interpolation's noise can make it far too light.", "In reality an actinide's 5f bands are much changed by spin–orbit coupling and by correlation, which are left out, so the figures for any edge that is made of them are only a rough guide.", "Coordinates of k are in the reciprocal axes of the conventional cell.", "The remaining notes are on the crystal's structure and ground state.", "A partly filled 5f shell has several states in r²SCAN, and a calculation can end in one that is up to 0.1 eV per atom above the lowest, with another gap and another ranking of the magnetic orders.", "r²SCAN puts the filled 5f levels of plutonium too high and the empty ones too low, so the real gap may be much wider than r²SCAN's, as it was by 1.5 to 2 eV in our tests of three dioxides.", "With spin–orbit coupling a gap in r²SCAN+rVV10 is usually too narrow, so it needn't be nearer the real one than the gap without.", "r²SCAN+rVV10 can choose the wrong magnetic order, or give one to a crystal that really has none."], "caution": "Some of these results are doubtful; see the notes after them.", "structure": {"cell": {"a": 11.101, "b": 7.446, "c": 5.37, "beta": 99.5}, "sites": [["K", "4i", 0.3349, 0, 0.6831], ["Pu", "2a", 0, 0, 0], ["Cl", "8j", 0.1069, 0.2627, 0.7918], ["F", "4i", 0.1459, 0, 0.2997]], "relaxed_in": "r²SCAN+rVV10", "starting_structure": "a calculated one, made by putting other elements into a structure from the Materials Project or the Crystallography Open Database and relaxing it with the learned potential PET-OMat"}, "values": {"electron_mass_mₑ": 27, "electron_masses_by_direction_mₑ": {"along b": 10, "at 5° from a": "over 50", "at 5° from the normal to the ab plane": "over 50"}, "electron_density_of_states_mass_mₑ": 16, "effective_density_of_conduction_states_at_300_K_per_cm3": 1.6e+21, "conduction_bottom_at": "zone-boundary point k = (0.5, 0.5, 0)", "distance_to_the_next_conduction_band_of_its_spin_eV": 0.08, "distance_to_the_conduction_bottom_of_the_other_spin_eV": 1.21, "hole_mass_mₑ": 6.5, "hole_masses_by_direction_mₑ": {"along b": 2.8, "at 7° from the normal to the ab plane": 15, "at 7° from a": 23}, "hole_density_of_states_mass_mₑ": 6.6, "effective_density_of_valence_states_at_300_K_per_cm3": 4.3e+20, "valence_top_at": "zone-boundary point k = (1, 0, −0.5)", "distance_to_the_next_valence_band_of_its_spin_eV": 0.0, "distance_to_the_valence_top_of_the_other_spin_eV": 0.7}, "ground_state": {"method": "r²SCAN+rVV10", "program": "dft", "energy_above_hull_meV_per_atom": 40, "magnetic_order": "ferromagnetic", "kind_of_order_is_decided_in_this_method": false}, "notes_on_the_results": {"notes": ["Electrons, whose edge lies at the zone-boundary point k = (0.5, 0.5, 0): 10.3 mₑ along b, 110 at 5° from a and 320 at 5° from the normal to the ab plane, with a harmonic mean of 27.3. Their density-of-states mass, that of one band with both spins which would hold as many carriers as all their valleys do, is 15.9 mₑ. At the edge's own wavevector, the next band of its spin lies 0.23 eV higher. Among the states within 0.1 eV of the edge, that vertical distance falls to about 0.08 eV. The other spin's edge lies about 1.21 eV higher.", "HSE06 puts the valence top at zone-boundary point k = (0, 0, 0.5), so the holes' masses may differ from these.", "The gap of these bands, 1.49 eV, is well under HSE06's, 2.89, so their edges may be other states than the real ones, or have other shapes.", "The remaining notes are on the crystal's structure and ground state.", "The ground state's moments on plutonium are the spins alone, without the orbital moments that spin–orbit coupling brings. The real moments on plutonium, and their order, may be quite different, or they may vanish.", "The magnetic order is undecided, since the lowest states are too close to rank with confidence."], "on_the_method": {"known_error": "We have no test on magnets or on bands as narrow as its electrons' and holes', whose masses depend strongly on the functional, and whose real carriers often hop as small polarons."}}, "run_times": {"this_property": ["r²SCAN+rVV10 single point with band energies, 5 runs (9 atoms, 192 k-points, spin-polarised): from 37 s (bands at 298 k-points) to 82 s (bands at 320 k-points) on 16 vCPUs, summing to 4.5 min.", "BoltzTraP2, band interpolation and Boltzmann transport (9 atoms, 7 bands, 600 irreducible k-points): 8 s on 4 vCPUs (AMD EPYC).", "Together these used 73 vCPU-minutes."]}}